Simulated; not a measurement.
{"formula": "Sr3SbAs", "space_group": "Pmmn", "property": "refractive index and optical absorption", "method": {"name": "r²SCAN+rVV10 by independent particles, moved to HSE06's gap, without excitons, local fields, phonons or spin–orbit coupling", "program": "dft", "known_error": "In our tests on 54 crystals with direct gaps over 1.2 eV, it missed the refractive index measured below the gap by 3% on average, while Abbe numbers were about a quarter too high, and absorption near the edge was often only half the measured."}, "notes": ["If p, d or f levels of Sb form a band edge, spin–orbit coupling mixes them, which can brighten a weak or forbidden transition, though not one that parity forbids, and can shrink the spread between polarisations.", "The onsets share the error of HSE06's gap. In our tests on 150 semiconductors to which it gave 1 to 4 eV, HSE06 missed the measured gap by 0.3 eV on average, and was up to about 1 eV too narrow in ionic ones.", "The remaining notes are on the crystal's structure and ground state.", "Without spin–orbit coupling, a narrow gap in r²SCAN+rVV10 of a compound of Sb, Te, Hg or Tl can be too wide as well as too narrow."], "caution": "Some of these results are doubtful; see the notes after them.", "values": {"refractive_index_at_long_wavelengths": 2.82, "electronic_permittivity": 7.97, "refractive_index_at_589_nm": 3.77, "refractive_index_at_589_nm_by_polarisation": {"along a": 3.46, "along b": 3.5, "along c": 4.29}, "birefringence_at_long_wavelengths": 0.113, "birefringence_at_589_nm": 0.824, "abbe_number": null, "onset_of_direct_absorption_at_1_per_μm_eV": 1.57, "onset_above_band_gap_eV": 0.15, "onset_of_direct_absorption_at_10_per_μm_eV": 2.16, "direct_absorption_at_589_nm_per_μm": 6.7, "efficiency_of_an_ideal_solar_cell_0.5_μm_thick_by_direct_absorption_percent": 26.6}, "structure": {"origin_choice": 2, "cell": {"a": 4.754, "b": 7.61, "c": 9.713}, "sites": [["Sr", "2a", 0.25, 0.25, 0.0696], ["Sr", "4e", 0.25, 0.0146, 0.6615], ["Sb", "2b", 0.25, 0.75, 0.1514], ["As", "2a", 0.25, 0.25, 0.393]], "relaxed_in": "r²SCAN+rVV10", "starting_structure": "a guess, made by putting other elements into another crystal's structure, and relaxing or resizing it with learned potentials"}, "ground_state": {"method": "r²SCAN+rVV10", "program": "dft", "energy_above_hull_meV_per_atom": 6, "magnetic_order": "none"}, "notes_on_the_results": {"notes": ["Every transition is moved up by 0.23 eV, which makes the least direct gap 1.44 eV, as in HSE06. The band gap in HSE06 is 1.41 eV, and without phonons nothing is absorbed between the two.", "The transition across r²SCAN+rVV10's least direct gap, at Γ, is forbidden or nearly so: its Kane energy 2|p|²/m is under 0.01 eV. The first transition at that point whose mean Kane energy is 1 eV or more lies 0.10 eV higher.", "Some polarisation reaches 1 per μm at 1.53 eV, and at 1.98 eV all of them do, a spread of 0.44 eV. By axis, it is first reached at 1.53 eV along a, 1.74 eV along b and 1.98 eV along c.", "Up to 8 eV, the mean ε₂, smoothed by 0.1 eV, has a peak of 11 at 3.4 eV.", "Light of 589 nm lies above the direct gap, so the index there is the real part of a complex one, which we haven't tested and which can change fast with the wavelength. The mean index rises by 0.1753 from 656 to 486 nm, for an Abbe number of 15.8, which doesn't count, since the crystal absorbs at or near those wavelengths.", "Sunlight (AM1.5G) offers 32.3 mA/cm² above the band gap of 1.41 eV, of which a film 500 nm thick on a mirror, with no reflection at its front, absorbs 26.0. With only the radiative loss of a perfect absorber with that gap, a film's efficiency would be 26.6%.", "Spin–orbit coupling, which is left out, narrows the least direct gap by 0.08 eV, and may move the onsets by as much.", "The remaining notes are on the crystal's structure and ground state.", "Only estimates put some other structures of this formula higher, so one may still be lower. They rest partly on a stored DFT result in the DFT code's r²SCAN, shifted by a fit to the scale of the DFT code's r²SCAN+rVV10, and partly on a structure that a learned potential relaxed, and DFT didn't."]}, "run_times": {"this_property": ["HSE06 single point with band energies (10 atoms, 54 k-points, bands at 7 k-points): 34 s on 16 vCPUs (AMD EPYC).", "r²SCAN+rVV10 single point with independent-particle optics, 2 runs (10 atoms, 48 k-points): 27 s (1 k-point for the optics, 48 empty bands) and 7.5 min (91 empty bands, k·p interpolation between the k-points) on 4 vCPUs (AMD EPYC).", "Together these used 41 vCPU-minutes."]}}